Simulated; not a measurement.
{"formula": "YAgSnS4", "space_group": "Imma", "property": "Mössbauer parameters", "of": {"nucleus": "119Sn"}, "method": {"name": "r²SCAN", "program": "dft", "known_error": "In our tests its isomer shifts missed 27 measured ones by 0.12 mm/s on average, and its splittings were typically a quarter off, and too large for tin(II)."}, "notes": ["The parameters are for atoms at rest. Velocities are for the γ ray of 23.87 keV. The splitting has the sign of eQVzz, for the excited level's tabulated quadrupole moment Q of −132 mb (Stone, IAEA, INDC(NDS)-0833, 2021).", "The isomer shift is against CaSnO₃ or SnO₂, from the density at the nucleus by a straight line that is fitted to the measured shifts of 27 sites. How well it ranks similar crystals hasn't been tested.", "Spin–orbit coupling is left out, which can move the gradients at and beside Sn. In our tests it moved some heavy elements' by next to nothing, and Bi's in Bi₂Se₃ by over half.", "The remaining notes are on the crystal's structure and ground state.", "r²SCAN puts Cu's and Ag's filled d levels too high, so such a compound's gap is typically 0.6 to 1.1 eV too narrow, and can close."], "structure": {"cell": {"a": 7.694, "b": 7.899, "c": 11.025}, "sites": [["Ag", "4e", 0, 0.25, 0.6232], ["Y", "4a", 0, 0, 0], ["Sn", "4c", 0.25, 0.25, 0.25], ["S", "8h", 0, 0.0246, 0.2505], ["S", "8i", 0.2409, 0.25, 0.0178]], "relaxed_in": "r²SCAN", "starting_structure": "a calculated one from the Alexandria database"}, "values": {"sites": {"Sn": {"isomer_shift_mm_per_s": 1.19, "quadrupole_splitting_mm_per_s": 0.37, "Vzz_1e21_V_per_m2": -4.28, "asymmetry": 0.59, "Vzz_axis": "towards a neighbouring S"}}}, "ground_state": {"method": "r²SCAN", "program": "dft", "energy_above_hull_meV_per_atom": 21, "magnetic_order": "none"}, "notes_on_the_results": {"notes": ["By Löwdin's projections, Sn's valence shell holds 1.19 s and 1.93 p electrons, of which the p orbital along the axis of Vzz holds 0.65 electrons, and the two across it 0.64 each on average. These counts move charge from anions to cations, so they compare only between sites with like neighbours, and to about 0.03 electron. In our tests an imbalance of under 0.2 electron followed the gradient poorly. In a few test crystals an s electron was worth about +3.6 mm/s of shift, and a p electron −0.4."]}, "run_times": {"this_property": ["r²SCAN single point with electric field gradients (14 atoms, 5×5×5 k-mesh): 15 s on 4 vCPUs (AMD EPYC).", "r²SCAN single point (14 atoms, 5×5×5 k-mesh): 27 s on 4 vCPUs (AMD EPYC).", "Together these used 2.8 vCPU-minutes."]}}